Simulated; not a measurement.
{"formula": "Zn2WMoN4", "space_group": "P-6m2", "property": "band gap", "method": {"name": "HSE06, without phonons or spin–orbit coupling, but for the values that name the coupling", "program": "dft", "known_error": "In our tests on 27 semiconductors to which it gave under 1 eV, HSE06 missed the measured gap by 0.2 eV on average."}, "notes": ["HSE06's band edges were sought on its k-mesh, at points where the ground state's bands lie at or near their edges, and where its own levels pointed to a narrower gap. So a place that symmetry doesn't fix is usually taken from those bands, and is only rough.", "The change that spin–orbit coupling makes to the gap is from HSE06 made self-consistent with it.", "Coordinates of k are in the reciprocal axes of the conventional cell."], "structure": {"cell": {"a": 2.904, "c": 10.731}, "sites": [["Zn", "2g", 0, 0, 0.2511], ["W", "1c", "1/3", "2/3", 0], ["Mo", "1f", "2/3", "1/3", 0.5], ["N", "2h", "1/3", "2/3", 0.3797], ["N", "2i", "2/3", "1/3", 0.1209]], "relaxed_in": "r²SCAN", "starting_structure": "a calculated one from the Open Quantum Materials Database"}, "values": {"band_gap_eV": 0.92, "gap_type": "indirect", "valence_top_at": "Γ", "conduction_bottom_at": "near k = (0.15, 0.15, 0)", "least_direct_gap_eV": 2.31, "least_direct_gap_at": "near k = (0.09, 0.08, 0)", "band_gap_with_spin_orbit_eV": 0.89, "least_direct_gap_with_spin_orbit_eV": 2.28}, "ground_state": {"method": "r²SCAN", "program": "dft", "energy_above_hull_meV_per_atom": 51, "band_gap_eV": 0.45, "band_gap_with_spin_orbit_eV": 0.43, "magnetic_order": "none"}, "run_times": {"this_property": ["HSE06 single point with band energies, 2 runs (8 atoms): 10 s (72 k-points, bands at 2 k-points) and 21 s (243 k-points, bands at 4 k-points) on 16 vCPUs (AMD EPYC).", "HSE06 single point (8 atoms, 243 k-points): 13 s on 16 vCPUs (AMD EPYC).", "HSE06+SOC single point with band energies (8 atoms, 72 k-points, bands at 2 k-points): 43 s on 16 vCPUs (AMD EPYC).", "Together these used 23 vCPU-minutes."]}}